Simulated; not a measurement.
{"material": "amorphous B₄₅Si₃₂P₂₃ oxide", "nominal_atomic_percent": {"B": 15.57, "O": 65.4, "P": 7.96, "Si": 11.07}, "how_its_cells_were_made": "The learned potential PET-MAD-S 1.6 cooled 6 melts of about 100 atoms (starting temperature 3900 to 4500 K) at 110 to 120 K/ps, with its pressure corrected to DFT's, to 45% of their starting temperature, and then to 300 K in a few ps. VASP, in r²SCAN+rVV10 without spin, then relaxed each glass's atoms and volume at 0 K. Springs kept the hot anions from pairing. So fast a quench leaves more disorder than a real glass has, and the composition may really crystallise or unmix.", "cell": "Number 3 of 6. One cell's values scatter about the glass's.", "atoms_in_the_cell": {"B": 16, "O": 66, "P": 8, "Si": 11}, "structure": {"method": "A learned potential's quench, last relaxed in r²SCAN+rVV10 by our DFT code.", "cubic_cell_side_angstrom": 11.348, "positions_angstrom": {"B": [[5.45, 10.72, 2.91], [5.68, 1.3, 1.5], [4.44, 2.77, 10.5], [2.39, 9.55, 7.59], [10.53, 7.08, 2.72], [8.08, 4.1, 11.32], [2.72, 7.87, 9.35], [4.22, 11.12, 7.22], [9.65, 5.85, 0.71], [1.42, 3.23, 2.23], [0.92, 8.2, 4.04], [2.96, 4.76, 3.51], [0.45, 9.26, 6.26], [8.59, 0.2, 8.93], [8.92, 8.63, 3.98], [10.18, 7.1, 10.09]], "O": [[2.0, 8.47, 8.3], [0.46, 7.29, 3.14], [8.65, 10.25, 8.39], [0.16, 3.41, 5.84], [6.16, 7.87, 6.5], [0.64, 0.91, 7.68], [7.15, 10.86, 5.92], [3.5, 10.29, 7.98], [8.68, 7.94, 7.11], [7.98, 2.97, 10.57], [1.69, 9.81, 6.44], [8.46, 3.62, 5.61], [6.74, 10.78, 3.32], [0.63, 1.76, 10.07], [2.84, 9.83, 1.51], [5.08, 2.52, 1.78], [1.15, 2.55, 1.09], [8.36, 1.24, 4.42], [4.67, 5.42, 1.47], [6.91, 1.29, 0.94], [5.49, 1.92, 10.26], [7.93, 1.07, 7.78], [2.38, 4.15, 2.33], [10.81, 9.45, 7.17], [6.6, 3.17, 3.79], [9.43, 6.92, 11.22], [9.05, 9.99, 4.21], [7.71, 0.38, 10.01], [3.13, 7.35, 1.21], [6.6, 8.69, 9.68], [1.03, 4.89, 7.91], [9.29, 4.58, 0.34], [2.32, 8.72, 10.66], [10.62, 2.94, 8.33], [4.53, 9.97, 3.58], [3.78, 0.25, 6.05], [8.0, 7.93, 4.73], [5.5, 6.64, 10.68], [7.72, 5.91, 6.13], [1.99, 4.62, 4.67], [5.24, 7.6, 2.64], [6.45, 1.92, 6.07], [4.2, 4.15, 3.87], [2.39, 0.06, 3.71], [2.2, 2.17, 5.28], [6.96, 4.77, 0.41], [4.72, 8.93, 0.06], [1.44, 4.26, 10.43], [9.92, 0.76, 9.24], [3.2, 6.17, 3.32], [3.17, 2.27, 10.64], [11.11, 6.15, 9.79], [9.72, 5.56, 4.53], [4.65, 4.13, 10.53], [4.51, 1.61, 4.09], [0.16, 8.53, 5.13], [9.86, 5.04, 7.01], [9.57, 8.03, 2.98], [0.68, 2.86, 3.42], [10.31, 6.03, 1.88], [4.17, 8.02, 9.15], [2.4, 6.51, 9.6], [5.51, 0.18, 7.67], [10.01, 8.19, 9.33], [5.04, 0.15, 1.86], [2.15, 8.78, 3.81]], "P": [[11.17, 1.49, 8.75], [6.78, 0.65, 6.92], [3.24, 8.74, 0.5], [4.19, 6.67, 2.27], [9.0, 5.09, 5.7], [1.26, 3.3, 4.79], [7.53, 7.53, 6.16], [5.36, 8.09, 10.1]], "Si": [[5.05, 2.94, 3.35], [2.96, 9.98, 3.18], [7.86, 11.04, 4.43], [11.14, 4.07, 7.32], [7.05, 1.64, 10.71], [9.54, 9.0, 8.04], [7.5, 2.52, 4.93], [1.64, 2.74, 10.89], [1.19, 5.51, 9.44], [3.2, 0.98, 4.78], [5.46, 5.21, 0.06]]}}, "density": {"method": "The volume that VASP's r²SCAN+rVV10 gave after the learned potential's quench.", "known_error": "It was 4% from the measured density (root mean square) in 45 oxide glasses and dense films.", "caution": "Some of these results are doubtful; see the notes after them.", "g_per_cm3": 2.03, "notes_on_the_results": {"caution": ["In this cell, 8.6% of the volume lies over 2.2 Å from any atom, where another cell of this glass has 2%. Such holes can put the density, the conductivity and the dielectric constants far under a dense film's."]}}, "thermal_conductivity": {"method": "Calculated by the harmonic theory of Allen and Feldman, in r²SCAN+rVV10 without spin, by our plane-wave PAW DFT code. That relaxed the cell's atoms again at its volume, to 0.003 eV/Å, and found its force constants by perturbation theory, at 500 eV and Γ. They were interpolated to 4×4×4 wavevectors, with the long-ranged forces of the Born charges. A mode's diffusivity sums its couplings to the others by the heat flux, and we gave that sum's delta function a Gaussian's standard deviation of 1.7 meV, which is four spacings of the lower half of the modes. The modes have Bose–Einstein statistics, and the structure is frozen at every temperature. Anharmonicity, the long free paths of sound waves, any electrons' heat and a film's interfaces are left out.", "known_error": "It usually reads low, and it failed its check on films. For about 55 bulk oxide glasses at room temperature, it gave a median 0.8 of the measured value, and 0.65 to 1.1 for eight in ten. About a quarter of those were measured as diffusivities, which we multiplied by our own heat capacities. For 19 oxide and nitride films the median was 0.8 too, but that range was 0.5 to 1.6, and it predicted the changes between one laboratory's films no better than assuming none. In–Zn and In–Ga–Zn oxides read 0.45 to 0.75, and no oxide of Hf or Zr could be checked. Other temperatures are nearly unchecked, and the cold values can be much lower still, as Si₃N₄'s was at 100 K.", "cautions": ["Some of these results are doubtful; see the notes after them."], "at_300_k_w_per_m_k": 0.629, "along_x_y_and_z_at_300_k_w_per_m_k": [0.593, 0.671, 0.621], "by_temperature_w_per_m_k": {"100 K": 0.316, "150 K": 0.427, "200 K": 0.511, "250 K": 0.576, "300 K": 0.629, "400 K": 0.707, "500 K": 0.761, "600 K": 0.799}, "notes_on_the_results": {"cautions": ["In this cell, some interpolated modes away from Γ are imaginary, and are left out."]}}, "dielectric_response": {"method": "Perturbation theory in r²SCAN+rVV10 by our DFT code, on a shifted 2×2×2 mesh, with the ions' part from the harmonic modes at Γ. One soft mode can dominate that part in a cell.", "known_error": "These weren't themselves checked against measurements. In 356 oxide cells both constants were a median 2% above those of a method in VASP, whose static constant erred by about 25% against measured oxides. That one was 1.6 to 1.8 times too high for five of nine films with much La or Zr, and only 0.4 to 0.6 of the four highest measured constants, those of Nb₂O₅, SrTa₂O₆, LaLuO₃ and a bismuth borate.", "electronic_dielectric_constant": 2.1, "static_dielectric_constant": 3.68, "mean_born_charges_e": {"B": 2.35, "O": -1.53, "P": 3.38, "Si": 3.28}}, "run_times": ["r²SCAN+rVV10 relaxation, perturbation theory with a field and Allen–Feldman sums in our DFT code (101 atoms): 466 s on 16 vCPUs (AMD EPYC)."]}